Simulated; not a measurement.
{"formula": "MgHg3Se4", "space_group": "I-42m", "property": "lattice thermal conductivity", "of": {"temperature_K": 300}, "method": {"name": "the phonons' Boltzmann equation with three-phonon, four-phonon and isotope scattering, and wave-like tunnelling between branches, on forces from r²SCAN+rVV10", "program": "The DFT code, phono3py 4.13 and FourPhonon 1.3, with our own scripts for the force constants", "known_error": "In our tests near 300 K, some in PBEsol, crystals that were too anharmonic for this method or had imaginary modes came out at 0.3 to 4 times the measured value."}, "notes": ["Mg and Hg are ordered here on sites with like surroundings, over which a real sample may mix them at random. The conductivity is the ordered model's. Scattering by disorder is left out, so the disordered alloy's may be several times lower, above all where it mixes unlike masses.", "An element's sites are numbered in the order in which the structure lists them.", "Wavevectors q are in the reciprocal axes of the conventional cell.", "The values leave out spin–orbit coupling."], "caution": "Some of these results are doubtful; see the notes after them.", "values": {"conductivity_W_per_m_K": null}, "structure": {"cell": {"a": 6.089, "c": 12.171}, "sites": [["Mg", "2a", 0, 0, 0], ["Hg", "2b", 0, 0, 0.5], ["Hg", "4d", 0, 0.5, 0.25], ["Se", "8i", 0.2431, 0.2431, 0.1218]], "relaxed_in": "r²SCAN+rVV10", "starting_structure": "a calculated one from the Alexandria database"}, "ground_state": {"method": "r²SCAN+rVV10", "program": "dft", "energy_above_hull_meV_per_atom": 36, "magnetic_order": "none"}, "notes_on_the_results": {"notes": ["The conductivity isn't settled, since at 300 K the calculated widths of its phonons are on average 11.9% of their frequencies, and we trust this perturbation theory only up to 8%. Without four-phonon scattering, whose calculated rates are unsure once they are so high, the mean width would be 5.6%. The fitted force constants give no imaginary phonon.", "The solution itself came to 0.31 W/(m K), as a mean over directions. That and the figures below may be far off, and count as no values. In our tests, crystals that were too anharmonic mostly came out at 0.4 to 0.9 times their measured conductivities, but CuI at 4 times. The force constants were fitted to the forces in 140 randomly displaced supercells, without the long-range forces of Born charges, for which the crystal's gap in r²SCAN+rVV10 is too narrow.", "By direction, the solution came to 0.33 W/(m K) in the plane of a and b, and 0.28 along c.", "The heat capacity is 1.41 MJ/(m³ K). In displacements as large as classical thermal motion's, the cubic forces are 27% of the harmonic ones. The strongest bonds set that figure, which says little of a loosely held atom. Over all the modes, most of which carry little heat, the phonons' widths are on average 11.9% of their frequencies, and would be 5.6% without four-phonon scattering. Four-phonon collisions make 58% of the scattering of those that carry the heat.", "Half of the heat is carried by phonons below 24 cm⁻¹, and nine tenths below 73, in a spectrum that reaches 293 and whose widest gap runs from 181 to 276. Half is carried by free paths of over 3.4 nm, in modes that hold 1.0% of the heat capacity. Half is carried by phonons that are faster than 1.4 km/s, and half by those that live longer than 2.1 ps. These medians follow whichever modes still carry the heat, so more scattering can raise them.", "By frequency, in steps of 20 cm⁻¹ from zero, the shares of the heat are 43, 14, 15, 20, 0 and 3%, with 4% above 120. By branch, counted from the lowest at each wavevector, the first 6 carry 25, 15, 4, 2, 2 and 9%, and the other 18 together 44%.", "These are the 8 modes with the largest shares of the heat on this mesh of 1,210 wavevectors, each with its number of equivalent wavevectors, its frequency, speed and lifetime, and their joint share: branch 1 at q = (1/11, 0, 0), ×4, 8 cm⁻¹, 1.5 km/s, 50 ps, 6.9%; branch 2 at q = (1/11, 0, 0), ×4, 8 cm⁻¹, 1.5 km/s, 34 ps, 4.5%; branch 1 at q = (1/11, 0, 1/5), ×8, 7 cm⁻¹, 0.92 km/s, 34 ps, 3.2%; branch 2 at q = (0, 0, 1/5), ×2, 9 cm⁻¹, 1.4 km/s, 41 ps, 2.8%; branch 1 at q = (0, 0, 1/5), ×2, 9 cm⁻¹, 1.4 km/s, 41 ps, 2.8%; branch 6 at q = (1/11, 0, 1/5), ×8, 23 cm⁻¹, 2.5 km/s, 3.7 ps, 2.5%; branch 1 at q = (1/11, 1/11, 1/5), ×8, 10 cm⁻¹, 1.0 km/s, 24 ps, 2.5%; branch 2 at q = (1/11, 1/11, 0), ×4, 11 cm⁻¹, 1.4 km/s, 19 ps, 2.0%. The modes nearest Γ also stand for the longer waves that the mesh misses, so their shares, and those of the lowest frequencies, depend on the mesh. The four-phonon rates are sampled at random, so the lifetime and share of a mode that is scattered mostly that way can be far off.", "It would be 153% higher without four-phonon scattering, the same with one isotope of each element, and the same by relaxation times, which treat every collision as resisting the flow. The rise without four-phonon scattering is more than those collisions' share suggests, partly since it rests on modes with little other scattering, which are sampled coarsely. Tunnelling between modes gives 42% of it, or 0.13 W/(m K), which is left out of the shares of the heat above. Our own correction for the longest sound waves, which phono3py's mesh samples poorly, gives 7% of the conductivity. In grains of 100 nm, whose walls scatter every phonon, it is 0.29 W/(m K), or 94% as much. That includes 0.13 W/(m K) of tunnelling, which was calculated again with the walls' scattering added to the modes' widths. Of the heat in those grains, tunnelling aside, half is carried below 37 cm⁻¹ and nine tenths below 76, and the lowest three branches carry 37%. With tunnelling, the conductivity within such a grain is 0.30 W/(m K) along a, 0.30 along b and 0.25 along c. Tunnelling isn't calculated again for the mean values without four-phonon scattering and with one isotope of each element, but is held at 0.13 W/(m K).", "By the fitted force constants, the lowest optical mode at Γ is 16 cm⁻¹, moving the atoms mostly perpendicular to c, with 82% of its kinetic energy on Hg (44% on Hg1 and 38% on Hg2) and 16% on Se; and the lowest mode of the waves that double the cell, at the zone-boundary point q = (0, 0, 1), is 7 cm⁻¹, moving the atoms mostly along c, with 85% of its kinetic energy on Hg (85% on Hg2) and 15% on Se. Under 40 cm⁻¹ the fit can be off by tens of cm⁻¹, and can hide a weak instability. A mode can be low because its atoms are heavy, so these shares needn't show which atom is held most loosely.", "At 300 K its phonons are strongly damped. Heat then also shifts their frequencies, which is left out, and can change the value by a third or more.", "In its harmonic spectrum, by frozen waves, a mode at Γ or on the zone's boundary is too soft, beside the calculation's noise, to be sure of its frequency or that it's real.", "The remaining notes are on the crystal's structure and ground state.", "In r²SCAN+rVV10, a gap as narrow as this crystal's is often half the real one, or less."]}, "run_times": {"this_property": ["Drawing of randomly displaced supercells: 1 s on 4 vCPUs (AMD EPYC).", "r²SCAN+rVV10 single point, 144 runs: from 15 s (32 atoms, 16 k-points) to 57 s (40 atoms, 60 k-points) on 16 vCPUs (AMD EPYC), summing to 69 min.", "phono3py and FourPhonon, phonon Boltzmann transport with three-phonon scattering and randomly sampled four-phonon processes, after a fit of force constants to given forces (8 atoms, 1,210 three-phonon q-points): 4.8 min on 16 vCPUs (AMD EPYC).", "Together these used 20 vCPU-hours."]}}